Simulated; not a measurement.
{"formula": "FeAl3Si2", "space_group": "Pbcn", "property": "thermal expansion", "method": {"name": "the quasi-harmonic approximation to first order (Grüneisen's relation), by finite displacements in r²SCAN", "program": "The DFT code for the forces and stresses, with our own scripts for the phonons and their sums", "known_error": "In our test of r²SCAN on 24 metals, mostly elements, the mean coefficient near 300 K was typically 10% from the measured one, and nine in ten were within 27%, while along an axis r²SCAN and PBEsol differed by up to 7 × 10⁻⁶/K in seven metals, and by 17 in a layered one."}, "notes": ["The phonons are frozen waves at one special wavevector, in a supercell of 48 atoms, with the crystal pulled and pushed by up to 0.8%.", "The modes and the stiffness are kept as at 0 K, so above 300 K a real crystal's coefficient usually rises further than these do.", "The full quasi-harmonic approximation, which lets the crystal soften as it swells and here, as a simplification, takes each frequency as a straight line in the strain, is no surer than the first order.", "In our test, a finer set of wavevectors typically moved the Grüneisen parameter of a group of modes by under 0.1, but by up to 0.4, and its mean frequency by up to 6%.", "The listed modes are at the volume of 0 K, and their Grüneisen parameters are for pressure from all sides. A single mode's is less sure than a group's, above all at a low frequency.", "In a metal the axes are much less sure than their mean.", "Left out are defects, melting and other changes of phase, and any anharmonicity beyond the modes' shift with strain.", "A mean coefficient is over the directions, and at one temperature unless a range is named. The bulk moduli are Reuss's bound. Those at 0 and 300 K are the static lattice's at those temperatures' volumes, so they have only the softening that comes from swelling. The modes are grouped by frequency, and their Grüneisen parameters are weighted by heat capacity. Those, the thermal pressures and any compliances are at the volume of 0 K with zero-point motion, and the mean coefficient is the thermal pressure over three times the modulus there.", "Wavevectors q are in the reciprocal axes of the conventional cell.", "The remaining notes are on the crystal's structure and ground state.", "r²SCAN puts the magnetic metals Cr, Fe and Co too low in energy beside many of their compounds, so one that has been made can seem unstable, most of all where that element is among its competing phases."], "values": {"mean_linear_expansion_at_300_K_1e-6_per_K": 10.4, "expansion_by_axis_at_300_K_1e-6_per_K": {"a": 9.8, "b": 9.9, "c": 11.6}, "thermal_pressure_by_axis_at_300_K_MPa_per_K": {"a": 3.7, "b": 3.7, "c": 4.2}, "compliances_at_0_K_per_TPa": {"S11": 4.27, "S22": 4.15, "S33": 4.15, "S12": -0.66, "S13": -0.83, "S23": -0.7}, "mean_linear_expansion_by_temperature_1e-6_per_K": {"100 K": 4.3, "200 K": 8.8, "300 K": 10.4, "400 K": 11.1, "500 K": 11.5, "700 K": 11.8, "1000 K": 12.0, "1300 K": 12.1}, "mean_linear_expansion_from_300_to_1000_K_1e-6_per_K": 11.6, "fully_quasi_harmonic_expansion_at_300_K_1e-6_per_K": 10.9, "mean_gruneisen_parameter_at_300_K": 1.52, "mean_frequency_by_third_of_the_modes_cm-1": {"lowest": 172, "middle": 277, "highest": 367}, "gruneisen_parameter_by_third_of_the_modes": {"lowest": 1.6, "middle": 1.5, "highest": 1.5}, "part_of_mean_expansion_by_third_of_the_modes_1e-6_per_K": {"lowest": 3.9, "middle": 3.5, "highest": 3.1}, "thermal_pressure_at_300_K_MPa_per_K": 3.8, "zero_point_swelling_percent_of_volume": 0.71, "volume_at_300_K_Å3_per_atom": 14.4, "density_at_300_K_g_per_cm3": 3.71, "static_bulk_modulus_GPa": 126, "bulk_modulus_at_0_K_GPa": 122, "bulk_modulus_at_300_K_GPa": 120, "heat_capacity_at_constant_pressure_at_300_K_J_per_K_mol_atoms": 22.0, "specific_heat_at_300_K_J_per_g_K": 0.684, "electrons_part_of_heat_capacity_J_per_K_mol_atoms": 0.2, "calculated_wavevectors": [{"at": "q = (1/2, 1/2, 1/2)", "modes_as_cm-1_and_gruneisen_parameter": [[132, 1.3], [132, 1.3], [132, 1.3], [132, 1.3], [142, 1.0], [142, 1.0], [142, 1.0], [142, 1.0], [157, 2.1], [157, 2.1], [157, 2.1], [157, 2.1], [189, 1.2], [189, 1.2], [189, 1.2], [189, 1.2], [197, 2.09], [197, 2.09], [197, 2.09], [197, 2.09], [213, 1.68], [213, 1.68], [213, 1.68], [213, 1.68], [234, 1.2], [234, 1.2], [234, 1.2], [234, 1.2], [258, 1.59], [258, 1.59], [258, 1.59], [258, 1.59], [271, 1.65], [271, 1.65], [271, 1.65], [271, 1.65], [294, 1.55], [294, 1.55], [294, 1.55], [294, 1.55], [297, 1.52], [297, 1.52], [297, 1.52], [297, 1.52], [309, 1.76], [309, 1.76], [309, 1.76], [309, 1.76], [320, 1.59], [320, 1.59], [320, 1.59], [320, 1.59], [335, 1.37], [335, 1.37], [335, 1.37], [335, 1.37], [354, 1.38], [354, 1.38], [354, 1.38], [354, 1.38], [360, 1.7], [360, 1.7], [360, 1.7], [360, 1.7], [381, 1.44], [381, 1.44], [381, 1.44], [381, 1.44], [450, 1.51], [450, 1.51], [450, 1.51], [450, 1.51]]}]}, "structure": {"cell": {"a": 6.022, "b": 6.025, "c": 9.408}, "sites": [["Fe", "4c", 0, 0.0118, 0.25], ["Al", "4a", 0, 0, 0], ["Al", "8d", 0.1397, 0.3675, 0.1366], ["Si", "8d", 0.1636, 0.3275, 0.8451]], "relaxed_in": "r²SCAN", "starting_structure": "a calculated one from the Materials Project"}, "ground_state": {"method": "r²SCAN", "program": "dft", "energy_above_hull_meV_per_atom": 16, "magnetic_order": "none"}, "notes_on_the_results": {"notes": ["The wavevectors were chosen by the learned potentials PET-OMAD and PET-MAD, which give 11.4 and 11.1 × 10⁻⁶/K for the mean coefficient at 300 K, on structures that the potentials relaxed and DFT didn't. To judge by them, this set may miss the mean coefficient by 0.4 × 10⁻⁶/K, and an axis by 0.9.", "No mode at these wavevectors has a negative Grüneisen parameter.", "In DFT the crystal has no imaginary mode at the wavevectors that were calculated for these numbers, near the volume that zero-point motion gives it. The electrons are smeared by 0.25 eV, which can hide an instability that comes from states near the Fermi level. The crystal is stable throughout the zone in the learned potentials PET-OMAD, PET-MAD and PET-OMat, on structures that the potentials relaxed and DFT didn't.", "A separate calculation of its harmonic spectrum, by frozen waves, found no imaginary mode at its own wavevectors."]}, "run_times": {"this_property": ["The learned potential PET-OMAD, relaxation, and quasi-harmonic phonons in supercells (24-atom unit cell): 5.2 min on 4 vCPUs (Intel Xeon).", "The learned potential PET-MAD, relaxation, and quasi-harmonic phonons in supercells (24-atom unit cell): 7.2 min on 4 vCPUs (Intel Xeon).", "The learned potential PET-OMat, relaxation, and quasi-harmonic phonons in supercells (24-atom unit cell): 5.6 min on 4 vCPUs (Intel Xeon).", "r²SCAN single point, 84 runs: from 6 s (24 atoms, 120 k-points) to 55 s (48 atoms, 48 k-points) on 16 vCPUs, summing to 44 min.", "Together these used 13 vCPU-hours."]}}